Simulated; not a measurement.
{"formula": "MnNiRuGa", "space_group": "F-43m", "property": "magnetic moments under pressure", "method": {"name": "r²SCAN, from cells of slightly less and more volume with the shape and atoms relaxed, at 0 K", "program": "dft", "known_error": "In our tests of r²SCAN on three strongly magnetic metals, the net moment's fall with pressure was within 12% of the measured one in two of them, but three times too small in YFe₂, and in 29 crystals whose d ln m/d ln V was 1 or more, another meta-GGA found no magnetic order in half, and typically differed by a factor of two in the rest."}, "notes": ["The remaining notes are on the crystal's structure and ground state.", "r²SCAN can give a metal moments that are too large, or that the real one lacks, and can choose the wrong order."], "values": {"log_moment_slope_with_log_volume": 0.53, "hydrostatic_bulk_modulus_GPa": 192}, "structure": {"cell": {"a": 5.889}, "sites": [["Mn", "4a", 0, 0, 0], ["Ni", "4c", 0.25, 0.25, 0.25], ["Ru", "4d", 0.75, 0.75, 0.75], ["Ga", "4b", 0.5, 0.5, 0.5]], "relaxed_in": "r²SCAN", "starting_structure": "a calculated one from the Alexandria database"}, "ground_state": {"method": "r²SCAN", "program": "dft", "energy_above_hull_meV_per_atom": 22, "magnetic_order": "ferromagnetic"}, "notes_on_the_results": {"notes": ["With 2% less and more volume (steps of 0.02 in ln V), and the shape and atoms relaxed, in the same magnetic order, the pressure changes by +4.04 and −3.65 GPa, which is a bulk modulus of 192 GPa.", "The integral of the spin density's size, which is 1.20 μB per atom, changes by −1.05% when squeezed and by +1.08% when stretched, so d ln m/d ln V is 0.53. The net moment changes by −0.022 and +0.024 μB per formula unit."]}, "run_times": {"this_property": ["r²SCAN relaxation in a fixed cell, 3 runs (4 atoms, 16×16×16 k-mesh, spin-polarised, 1 step): 9 to 12 s each on 16 vCPUs, summing to 31 s."]}}